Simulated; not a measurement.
{"material": "amorphous Al₂Hf₂O₇ on GaAs", "family": "amorphous insulators on silicon, germanium and other cubic channels", "design": {"channel": "GaAs", "host": "Hf", "guest": "Al", "share": 0.5, "nitrogen": 0}, "what": "one periodic stack of amorphous Al₂Hf₂O₇ and GaAs(001), with two interfaces", "formula": "Al26Ga48Hf26As40O103", "method": "A stack is periodic, with two abrupt interfaces on GaAs(001), and has no native oxide, interlayer, hydrogen or fixed charge. Both of the channel's faces end in Ga. The insulator has just enough extra anions to take the electrons of the faces' cut bonds. The insulator was melted and quenched between the faces by the learned potential PET-MAD, with every mass set to 25 u, under restraints that keep the channel whole, its back bonds free of anions, the anions apart and the film unpolarised. Then r²SCAN relaxed it for up to about eight steps at one k-point, with the channel's inner planes held, and lined up the two sides by the potentials at their atoms. The insulator's edges are medians over 6 cells of the glass alone, which PET-MAD quenched and r²SCAN relaxed. They are from PBE0 with 1/ε∞ of exact exchange, in one snapshot of PET-MAD's zero-point and 300 K vibrations. The channel's edges are HSE06's at r²SCAN's lattice, with the valence edge raised as spin–orbit coupling raises r²SCAN's. The code is our DFT code, but for the channel's lattice and spin–orbit shift and the glass's ε∞, which are VASP's.", "check_against_measurements": {"summary": "This method failed its check, against internal photoemission from one group on 12 channels and photoemission from seven groups on silicon. Between channels, a change in the insulator's conduction edge over the channel's valence edge was 0.68 eV off (root mean square), where 0.5 was allowed and predicting no change gives 0.70. A change of insulator was 0.69 eV off for electrons, against 0.64, and 0.87 for holes, against 0.92. Without silica, both were about twice as far off as predicting no change. Against internal photoemission, the conduction edges of insulators other than silica lay 0.5 eV too low on silicon, on average, and 0.5 eV too high on germanium. Barriers for holes were 0.7 eV too high on average, and Al₂O₃'s and HfO₂'s on silicon 0.9 to 2.3 eV too high. Nine of the alloy channels weren't compared, SiGe among them. The channel's gap, which the barrier for electrons subtracts, is unchecked, as are the density, the permittivity and the bonds.", "properties": {}}, "caveats": ["The potential feels no long-range field, and it sets where the ions near the interface end up, and so the interface's dipole. Melting eight pairs again in r²SCAN moved their mean barriers by up to 0.7 eV, and the standard errors leave that out.", "A stack has a gap if r²SCAN gives it over 0.3 eV at its one k-point. The others are averaged in, and the mean is unsound if they are the majority.", "By our own rule, a cell is partly crystallised if its cations' strongest Bragg peak is over half a perfect crystal's. Glassy ones have 0.15 to 0.4 of it, and some lie between.", "The hybrid's gaps of these glasses can miss those of real films by about 2 eV either way. Silica's is 9.9 eV against a measured 8.9 (Afanas'ev and Stesmans, 2000)."], "against_photoemission": "This very pair wasn't compared. In the check's Al₂O₃ on GaAs, the insulator's conduction edge over the channel's valence edge is 0.12 eV below one group's measured value, and the barrier for holes is 1.19 eV above what follows from that group's gap of the insulator. In the check's AlLaO₃ on GaAs, the insulator's conduction edge over the channel's valence edge is 0.48 eV above one group's measured value, and the barrier for holes is 0.13 eV below what follows from that group's gap of the insulator. This design may miss by another amount.", "this_stack": {"electron_barrier_ev": 2.086, "hole_barrier_ev": 3.325, "r2scan_gap_at_one_k_point_ev": 1.811}, "mean_of_all_stacks": {"electron_barrier_ev": 2.198, "hole_barrier_ev": 3.213, "percent_with_a_gap": 100.0}, "partly_crystallised": false, "strongest_bragg_peak_of_the_cations": 0.173, "mean_atom_of_the_channel_faces": {"bonds_to_insulator_anions": 2.0, "bonds_to_insulator_cations": 0.0, "bonds_along_the_face": 0.0, "share_with_under_four_bonds": 0.0}, "largest_force_left_ev_angstrom": 0.097, "quench_ps": 13.8, "structure_from_learned_potential": {"lattice_angstrom": [[11.336, 0.0, 0.0], [0.0, 11.336, 0.0], [0.0, 0.0, 31.795]], "sites_fractional": [["Ga", 0.9461, 0.981, 0.4553], ["Ga", 0.2782, 0.2732, 0.4464], ["Ga", 0.0349, 0.5409, 0.4399], ["Ga", 0.2394, 0.7704, 0.4427], ["Ga", 0.5178, 0.0435, 0.4502], ["Ga", 0.7136, 0.2727, 0.4469], ["Ga", 0.4718, 0.5042, 0.4369], ["Ga", 0.7672, 0.7526, 0.4459], ["As", 0.1278, 0.3746, 0.4037], ["As", 0.3775, 0.1307, 0.3999], ["As", 0.1087, 0.8974, 0.4041], ["As", 0.3636, 0.6441, 0.3971], ["As", 0.613, 0.3895, 0.3959], ["As", 0.8582, 0.1356, 0.4092], ["As", 0.6266, 0.8838, 0.408], ["As", 0.8801, 0.6303, 0.3977], ["Ga", 0.9968, 0.2488, 0.3599], ["Ga", 0.2475, 0.0026, 0.3577], ["Ga", 0.0052, 0.7593, 0.3563], ["Ga", 0.2498, 0.4999, 0.356], ["Ga", 0.4989, 0.2502, 0.3541], ["Ga", 0.7492, 0.0034, 0.3593], ["Ga", 0.505, 0.7591, 0.3577], ["Ga", 0.7542, 0.5049, 0.355], ["As", 0.125, 0.125, 0.312], ["As", 0.375, 0.375, 0.312], ["As", 0.125, 0.625, 0.312], ["As", 0.375, 0.875, 0.312], ["As", 0.625, 0.125, 0.312], ["As", 0.875, 0.375, 0.312], ["As", 0.625, 0.625, 0.312], ["As", 0.875, 0.875, 0.312], ["Ga", 0.0, 0.0, 0.2674], ["Ga", 0.25, 0.25, 0.2674], ["Ga", 0.0, 0.5, 0.2674], ["Ga", 0.25, 0.75, 0.2674], ["Ga", 0.5, 0.0, 0.2674], ["Ga", 0.75, 0.25, 0.2674], ["Ga", 0.5, 0.5, 0.2674], ["Ga", 0.75, 0.75, 0.2674], ["As", 0.125, 0.375, 0.2228], ["As", 0.375, 0.125, 0.2228], ["As", 0.125, 0.875, 0.2228], ["As", 0.375, 0.625, 0.2228], ["As", 0.625, 0.375, 0.2228], ["As", 0.875, 0.125, 0.2228], ["As", 0.625, 0.875, 0.2228], ["As", 0.875, 0.625, 0.2228], ["Ga", 0.0, 0.25, 0.1783], ["Ga", 0.25, 0.0, 0.1783], ["Ga", 0.0, 0.75, 0.1783], ["Ga", 0.25, 0.5, 0.1783], ["Ga", 0.5, 0.25, 0.1783], ["Ga", 0.75, 0.0, 0.1783], ["Ga", 0.5, 0.75, 0.1783], ["Ga", 0.75, 0.5, 0.1783], ["As", 0.125, 0.125, 0.1337], ["As", 0.375, 0.375, 0.1337], ["As", 0.125, 0.625, 0.1337], ["As", 0.375, 0.875, 0.1337], ["As", 0.625, 0.125, 0.1337], ["As", 0.875, 0.375, 0.1337], ["As", 0.625, 0.625, 0.1337], ["As", 0.875, 0.875, 0.1337], ["Ga", 0.0043, 0.001, 0.0868], ["Ga", 0.2468, 0.245, 0.0849], ["Ga", 0.0096, 0.4955, 0.0908], ["Ga", 0.2534, 0.7465, 0.0887], ["Ga", 0.4985, 0.0031, 0.0854], ["Ga", 0.7457, 0.2523, 0.088], ["Ga", 0.5013, 0.5032, 0.0898], ["Ga", 0.7457, 0.7508, 0.0898], ["As", 0.1213, 0.377, 0.0419], ["As", 0.3715, 0.1191, 0.0347], ["As", 0.1388, 0.8723, 0.0419], ["As", 0.3782, 0.6222, 0.0445], ["As", 0.6223, 0.3843, 0.0439], ["As", 0.87, 0.1245, 0.0436], ["As", 0.6285, 0.8735, 0.042], ["As", 0.8823, 0.6246, 0.0496], ["Ga", 0.968, 0.2703, 0.9992], ["Ga", 0.2682, 0.963, 0.9853], ["Ga", 0.986, 0.7627, 0.0055], ["Ga", 0.2742, 0.4795, 0.9984], ["Ga", 0.4831, 0.2766, 0.9962], ["Ga", 0.773, 0.9794, 0.9973], ["Ga", 0.4861, 0.7602, 0.9994], ["Ga", 0.7779, 0.4928, 0.0038], ["O", 0.7643, 0.1745, 0.7404], ["O", 0.5935, 0.3553, 0.5432], ["O", 0.0269, 0.5061, 0.7107], ["Al", 0.8644, 0.3015, 0.7419], ["O", 0.1561, 0.0051, 0.9439], ["O", 0.252, 0.64, 0.5379], ["Hf", 0.3564, 0.5029, 0.5233], ["Hf", 0.4742, 0.7878, 0.9038], ["Al", 0.7036, 0.1058, 0.7907], ["Al", 0.9841, 0.1167, 0.7841], ["Al", 0.784, 0.1569, 0.6828], ["O", 0.9937, 0.5108, 0.4956], ["O", 0.5658, 0.387, 0.7403], ["O", 0.4182, 0.2187, 0.6983], ["O", 0.2809, 0.3784, 0.727], ["Hf", 0.0774, 0.5026, 0.6427], ["O", 0.6552, 0.1739, 0.6474], ["O", 0.2946, 0.1638, 0.7752], ["O", 0.3456, 0.3547, 0.5552], ["Al", 0.946, 0.1386, 0.5443], ["O", 0.0698, 0.102, 0.5775], ["O", 0.9954, 0.2602, 0.7634], ["O", 0.1135, 0.9894, 0.6501], ["O", 0.7574, 0.1929, 0.9021], ["Al", 0.6128, 0.6511, 0.7166], ["O", 0.8302, 0.326, 0.688], ["Al", 0.5749, 0.3234, 0.8599], ["O", 0.1577, 0.1714, 0.6956], ["Hf", 0.4558, 0.1434, 0.6421], ["Hf", 0.0721, 0.6582, 0.5277], ["O", 0.1057, 0.0747, 0.8131], ["O", 0.3416, 0.6, 0.808], ["Al", 0.2784, 0.2177, 0.7253], ["O", 0.182, 0.3808, 0.8094], ["O", 0.5256, 0.1694, 0.5819], ["O", 0.4706, 0.729, 0.6315], ["Hf", 0.6737, 0.5225, 0.5204], ["O", 0.6836, 0.4303, 0.6277], ["O", 0.6548, 0.8692, 0.621], ["O", 0.2906, 0.9057, 0.5637], ["O", 0.5082, 0.5449, 0.4944], ["O", 0.9911, 0.5944, 0.8808], ["Hf", 0.2384, 0.9765, 0.7953], ["O", 0.9656, 0.2641, 0.5165], ["O", 0.8295, 0.3524, 0.9754], ["Al", 0.1086, 0.1437, 0.9206], ["O", 0.1331, 0.6578, 0.4647], ["Al", 0.8808, 0.1763, 0.8689], ["O", 0.1005, 0.8174, 0.8845], ["O", 0.3499, 0.4169, 0.4649], ["O", 0.3139, 0.1978, 0.4946], ["Al", 0.888, 0.577, 0.5834], ["O", 0.1863, 0.2242, 0.8835], ["O", 0.7467, 0.8912, 0.5509], ["Al", 0.6356, 0.798, 0.5699], ["O", 0.996, 0.7116, 0.9489], ["O", 0.8296, 0.6644, 0.8055], ["Hf", 0.2784, 0.2387, 0.8337], ["O", 0.6032, 0.2091, 0.9621], ["O", 0.0301, 0.5564, 0.7952], ["Hf", 0.5599, 0.8575, 0.7803], ["Hf", 0.3396, 0.7379, 0.5871], ["Al", 0.3949, 0.9049, 0.5212], ["O", 0.203, 0.5909, 0.9658], ["O", 0.7117, 0.9508, 0.7647], ["O", 0.7155, 0.992, 0.9457], ["O", 0.2479, 0.4736, 0.636], ["O", 0.489, 0.8066, 0.5499], ["O", 0.1974, 0.5053, 0.8815], ["Hf", 0.5448, 0.5545, 0.6215], ["O", 0.8217, 0.4571, 0.5559], ["O", 0.4638, 0.3803, 0.6357], ["O", 0.4236, 0.5666, 0.5783], ["Al", 0.6398, 0.5678, 0.9214], ["O", 0.9304, 0.8861, 0.7953], ["O", 0.9343, 0.9072, 0.5945], ["Al", 0.7185, 0.3004, 0.9399], ["O", 0.9119, 0.8968, 0.9803], ["Hf", 0.9855, 0.9086, 0.9206], ["Hf", 0.0509, 0.4428, 0.8486], ["Hf", 0.8579, 0.9072, 0.7348], ["O", 0.5792, 0.8029, 0.708], ["O", 0.8047, 0.4242, 0.7684], ["Al", 0.6237, 0.093, 0.9215], ["Al", 0.5381, 0.8534, 0.6578], ["Hf", 0.0785, 0.1737, 0.6352], ["O", 0.8497, 0.1159, 0.8172], ["O", 0.5684, 0.7911, 0.8406], ["O", 0.8963, 0.6961, 0.5483], ["Al", 0.9008, 0.3957, 0.5118], ["O", 0.7454, 0.6243, 0.8842], ["O", 0.7705, 0.5825, 0.9553], ["Hf", 0.3663, 0.5318, 0.8612], ["O", 0.7858, 0.9877, 0.6799], ["Al", 0.4862, 0.0535, 0.8553], ["Hf", 0.466, 0.2141, 0.5229], ["Hf", 0.9885, 0.7665, 0.8308], ["Hf", 0.6592, 0.6346, 0.8309], ["O", 0.3842, 0.3857, 0.9729], ["Al", 0.2809, 0.7224, 0.7811], ["O", 0.3422, 0.846, 0.4753], ["O", 0.8811, 0.8369, 0.474], ["O", 0.3381, 0.0589, 0.843], ["O", 0.768, 0.3943, 0.4814], ["O", 0.88, 0.8074, 0.8849], ["O", 0.2268, 0.959, 0.7346], ["Hf", 0.1199, 0.9142, 0.591], ["O", 0.5389, 0.179, 0.8816], ["O", 0.0556, 0.2437, 0.955], ["O", 0.6144, 0.4628, 0.826], ["O", 0.9074, 0.1373, 0.6458], ["O", 0.7142, 0.6498, 0.4845], ["O", 0.4512, 0.9793, 0.6536], ["O", 0.1852, 0.7613, 0.6143], ["O", 0.2935, 0.208, 0.6228], ["Hf", 0.4427, 0.4021, 0.701], ["O", 0.8901, 0.5501, 0.6377], ["O", 0.1625, 0.8022, 0.8047], ["O", 0.5658, 0.0267, 0.8092], ["O", 0.7994, 0.149, 0.5732], ["Al", 0.3214, 0.358, 0.6103], ["O", 0.6061, 0.6756, 0.7707], ["O", 0.6572, 0.6347, 0.5761], ["Hf", 0.1521, 0.6571, 0.9136], ["O", 0.9774, 0.0741, 0.8962], ["O", 0.0484, 0.5572, 0.5817], ["O", 0.6484, 0.2492, 0.8124], ["O", 0.3842, 0.8432, 0.7812], ["O", 0.9871, 0.0301, 0.7339], ["O", 0.9019, 0.744, 0.7233], ["O", 0.9447, 0.3167, 0.8615], ["Hf", 0.7947, 0.9899, 0.6136], ["Al", 0.79, 0.4637, 0.6669], ["O", 0.4135, 0.3561, 0.8507], ["Al", 0.8962, 0.8587, 0.5343], ["O", 0.7453, 0.5708, 0.7054], ["O", 0.5229, 0.602, 0.8815], ["O", 0.2313, 0.6361, 0.7389], ["O", 0.6356, 0.4061, 0.9101], ["O", 0.3848, 0.8538, 0.9636], ["Al", 0.8726, 0.6598, 0.9141], ["Al", 0.1212, 0.0194, 0.7043], ["O", 0.5157, 0.564, 0.6855], ["O", 0.5862, 0.1928, 0.4724], ["O", 0.0662, 0.8323, 0.5348], ["O", 0.4758, 0.031, 0.5075], ["Al", 0.6597, 0.3789, 0.7825], ["O", 0.5575, 0.6958, 0.9494], ["O", 0.5211, 0.9638, 0.8989], ["Hf", 0.8861, 0.5903, 0.7511], ["Hf", 0.6773, 0.272, 0.592], ["Hf", 0.1592, 0.4897, 0.7538], ["O", 0.3217, 0.7029, 0.8918], ["O", 0.9355, 0.0148, 0.5122], ["O", 0.0468, 0.3434, 0.6296]]}, "structure_after_r2scan": {"lattice_angstrom": [[11.336, 0.0, 0.0], [0.0, 11.336, 0.0], [0.0, 0.0, 31.795]], "sites_fractional": [["Ga", 0.9472, 0.968, 0.4565], ["Ga", 0.2764, 0.2662, 0.4458], ["Ga", 0.0319, 0.5329, 0.4398], ["Ga", 0.2376, 0.761, 0.4431], ["Ga", 0.5171, 0.0345, 0.4501], ["Ga", 0.7144, 0.262, 0.4464], ["Ga", 0.4698, 0.4964, 0.4378], ["Ga", 0.7656, 0.7424, 0.4465], ["As", 0.1256, 0.3695, 0.4033], ["As", 0.3777, 0.1249, 0.3999], ["As", 0.1083, 0.8917, 0.4048], ["As", 0.3646, 0.6387, 0.3978], ["As", 0.612, 0.3839, 0.3968], ["As", 0.8597, 0.1271, 0.4101], ["As", 0.6262, 0.8779, 0.4089], ["As", 0.8789, 0.6247, 0.3976], ["Ga", 0.9941, 0.245, 0.3597], ["Ga", 0.2457, 0.9999, 0.3577], ["Ga", 0.0031, 0.7563, 0.3564], ["Ga", 0.2483, 0.4974, 0.3562], ["Ga", 0.4969, 0.2474, 0.3542], ["Ga", 0.7477, 0.0, 0.3596], ["Ga", 0.504, 0.7568, 0.3578], ["Ga", 0.7509, 0.5014, 0.3551], ["As", 0.125, 0.125, 0.312], ["As", 0.375, 0.375, 0.312], ["As", 0.125, 0.625, 0.312], ["As", 0.375, 0.875, 0.312], ["As", 0.625, 0.125, 0.312], ["As", 0.875, 0.375, 0.312], ["As", 0.625, 0.625, 0.312], ["As", 0.875, 0.875, 0.312], ["Ga", 0.0, 0.0, 0.2674], ["Ga", 0.25, 0.25, 0.2674], ["Ga", 0.0, 0.5, 0.2674], ["Ga", 0.25, 0.75, 0.2674], ["Ga", 0.5, 0.0, 0.2674], ["Ga", 0.75, 0.25, 0.2674], ["Ga", 0.5, 0.5, 0.2674], ["Ga", 0.75, 0.75, 0.2674], ["As", 0.125, 0.375, 0.2228], ["As", 0.375, 0.125, 0.2228], ["As", 0.125, 0.875, 0.2228], ["As", 0.375, 0.625, 0.2228], ["As", 0.625, 0.375, 0.2228], ["As", 0.875, 0.125, 0.2228], ["As", 0.625, 0.875, 0.2228], ["As", 0.875, 0.625, 0.2228], ["Ga", 0.0, 0.25, 0.1783], ["Ga", 0.25, 0.0, 0.1783], ["Ga", 0.0, 0.75, 0.1783], ["Ga", 0.25, 0.5, 0.1783], ["Ga", 0.5, 0.25, 0.1783], ["Ga", 0.75, 0.0, 0.1783], ["Ga", 0.5, 0.75, 0.1783], ["Ga", 0.75, 0.5, 0.1783], ["As", 0.125, 0.125, 0.1337], ["As", 0.375, 0.375, 0.1337], ["As", 0.125, 0.625, 0.1337], ["As", 0.375, 0.875, 0.1337], ["As", 0.625, 0.125, 0.1337], ["As", 0.875, 0.375, 0.1337], ["As", 0.625, 0.625, 0.1337], ["As", 0.875, 0.875, 0.1337], ["Ga", 0.0064, 0.9979, 0.087], ["Ga", 0.2498, 0.2414, 0.0851], ["Ga", 0.0117, 0.4929, 0.0912], ["Ga", 0.2558, 0.7438, 0.0891], ["Ga", 0.4999, 0.0009, 0.0857], ["Ga", 0.7493, 0.2481, 0.0882], ["Ga", 0.5042, 0.4996, 0.0902], ["Ga", 0.7476, 0.7486, 0.0902], ["As", 0.1241, 0.3728, 0.0426], ["As", 0.3725, 0.1134, 0.0348], ["As", 0.1401, 0.8674, 0.0422], ["As", 0.3802, 0.6176, 0.0454], ["As", 0.6253, 0.3787, 0.0444], ["As", 0.8725, 0.1193, 0.0437], ["As", 0.63, 0.8701, 0.0427], ["As", 0.8827, 0.6197, 0.0504], ["Ga", 0.9739, 0.2638, 0.0004], ["Ga", 0.2709, 0.9526, 0.9858], ["Ga", 0.9888, 0.7545, 0.0065], ["Ga", 0.2789, 0.4729, 0.9999], ["Ga", 0.4874, 0.2693, 0.9974], ["Ga", 0.7763, 0.9719, 0.998], ["Ga", 0.4906, 0.753, 0.0008], ["Ga", 0.7822, 0.4841, 0.005], ["O", 0.764, 0.1584, 0.7411], ["O", 0.597, 0.3379, 0.5433], ["O", 0.0248, 0.4908, 0.711], ["Al", 0.8629, 0.2862, 0.7422], ["O", 0.1581, 0.9926, 0.9444], ["O", 0.2508, 0.6246, 0.5385], ["Hf", 0.3543, 0.487, 0.5237], ["Hf", 0.4785, 0.775, 0.9056], ["Al", 0.7051, 0.0906, 0.7918], ["Al", 0.9861, 0.1031, 0.7844], ["Al", 0.7833, 0.1402, 0.6833], ["O", 0.9945, 0.4972, 0.4957], ["O", 0.56, 0.3738, 0.7432], ["O", 0.4215, 0.2024, 0.6988], ["O", 0.2797, 0.3598, 0.7269], ["Hf", 0.0767, 0.4873, 0.6427], ["O", 0.6548, 0.157, 0.6479], ["O", 0.2988, 0.1482, 0.7759], ["O", 0.3483, 0.3396, 0.5558], ["Al", 0.9468, 0.1242, 0.5453], ["O", 0.0709, 0.0868, 0.5785], ["O", 0.9951, 0.2471, 0.7635], ["O", 0.1144, 0.972, 0.651], ["O", 0.761, 0.1829, 0.9034], ["Al", 0.613, 0.6349, 0.7174], ["O", 0.8277, 0.31, 0.6885], ["Al", 0.5781, 0.31, 0.8615], ["O", 0.1599, 0.1533, 0.6965], ["Hf", 0.4562, 0.1271, 0.6423], ["Hf", 0.0721, 0.6444, 0.5277], ["O", 0.1079, 0.0605, 0.8134], ["O", 0.3576, 0.5919, 0.8115], ["Al", 0.2817, 0.1993, 0.7257], ["O", 0.1845, 0.3657, 0.8104], ["O", 0.5255, 0.1549, 0.5826], ["O", 0.4684, 0.7123, 0.6325], ["Hf", 0.6757, 0.5082, 0.52], ["O", 0.683, 0.4135, 0.6279], ["O", 0.6537, 0.8517, 0.6222], ["O", 0.2921, 0.8919, 0.5649], ["O", 0.5088, 0.5254, 0.4959], ["O", 0.9937, 0.5818, 0.882], ["Hf", 0.2404, 0.9602, 0.7965], ["O", 0.9674, 0.2504, 0.518], ["O", 0.8337, 0.343, 0.9769], ["Al", 0.1107, 0.1315, 0.9212], ["O", 0.129, 0.6498, 0.4648], ["Al", 0.8831, 0.1641, 0.8696], ["O", 0.104, 0.8056, 0.8857], ["O", 0.3419, 0.4128, 0.4641], ["O", 0.3189, 0.1905, 0.4935], ["Al", 0.8886, 0.5621, 0.5837], ["O", 0.1903, 0.2112, 0.8843], ["O", 0.7469, 0.876, 0.5525], ["Al", 0.636, 0.7818, 0.5708], ["O", 0.9994, 0.7027, 0.95], ["O", 0.8336, 0.6474, 0.8068], ["Hf", 0.2821, 0.224, 0.8345], ["O", 0.6073, 0.1987, 0.9635], ["O", 0.0302, 0.5369, 0.7961], ["Hf", 0.5616, 0.842, 0.7813], ["Hf", 0.3396, 0.7218, 0.5872], ["Al", 0.3964, 0.8914, 0.5221], ["O", 0.2043, 0.5819, 0.9671], ["O", 0.7139, 0.9351, 0.766], ["O", 0.7191, 0.9808, 0.9462], ["O", 0.2474, 0.4578, 0.6363], ["O", 0.4896, 0.7926, 0.5509], ["O", 0.2012, 0.4937, 0.8822], ["Hf", 0.544, 0.5385, 0.6219], ["O", 0.8234, 0.4423, 0.5563], ["O", 0.4634, 0.3649, 0.6364], ["O", 0.4243, 0.5507, 0.5786], ["Al", 0.6452, 0.557, 0.923], ["O", 0.9324, 0.8697, 0.7958], ["O", 0.935, 0.8921, 0.5956], ["Al", 0.7229, 0.29, 0.9416], ["O", 0.9148, 0.8885, 0.9816], ["Hf", 0.9891, 0.8976, 0.9219], ["Hf", 0.0544, 0.4302, 0.85], ["Hf", 0.859, 0.8918, 0.7357], ["O", 0.5776, 0.7863, 0.7089], ["O", 0.8025, 0.4087, 0.7687], ["Al", 0.6278, 0.0832, 0.9228], ["Al", 0.536, 0.8365, 0.6586], ["Hf", 0.0791, 0.1569, 0.6362], ["O", 0.8522, 0.1017, 0.8181], ["O", 0.5721, 0.7767, 0.8414], ["O", 0.8964, 0.6817, 0.5491], ["Al", 0.9025, 0.3817, 0.5122], ["O", 0.7491, 0.6146, 0.8854], ["O", 0.7768, 0.5732, 0.9564], ["Hf", 0.3721, 0.5188, 0.8639], ["O", 0.7858, 0.9709, 0.6807], ["Al", 0.4889, 0.039, 0.8566], ["Hf", 0.4693, 0.2001, 0.5227], ["Hf", 0.9901, 0.7523, 0.8323], ["Hf", 0.6626, 0.6204, 0.8321], ["O", 0.3896, 0.3802, 0.9743], ["Al", 0.2854, 0.7049, 0.7833], ["O", 0.3394, 0.8324, 0.4772], ["O", 0.8809, 0.8242, 0.475], ["O", 0.3407, 0.0444, 0.8441], ["O", 0.7702, 0.3824, 0.4816], ["O", 0.8839, 0.7966, 0.8857], ["O", 0.2258, 0.9418, 0.7361], ["Hf", 0.1211, 0.8985, 0.5916], ["O", 0.5424, 0.165, 0.8827], ["O", 0.0617, 0.2309, 0.9567], ["O", 0.6184, 0.4478, 0.8281], ["O", 0.9076, 0.1207, 0.6468], ["O", 0.7109, 0.6387, 0.4851], ["O", 0.4509, 0.9635, 0.6546], ["O", 0.1858, 0.746, 0.6148], ["O", 0.293, 0.1926, 0.6237], ["Hf", 0.442, 0.3863, 0.7017], ["O", 0.8895, 0.534, 0.638], ["O", 0.1658, 0.784, 0.8066], ["O", 0.5679, 0.012, 0.8103], ["O", 0.8011, 0.1331, 0.5741], ["Al", 0.3217, 0.3421, 0.6108], ["O", 0.6128, 0.6609, 0.7715], ["O", 0.6578, 0.6195, 0.5772], ["Hf", 0.1556, 0.6451, 0.9146], ["O", 0.9792, 0.063, 0.8972], ["O", 0.0484, 0.5411, 0.5819], ["O", 0.6505, 0.2342, 0.8137], ["O", 0.3859, 0.8286, 0.7825], ["O", 0.9876, 0.0157, 0.7346], ["O", 0.8974, 0.728, 0.7237], ["O", 0.9488, 0.3034, 0.8625], ["Hf", 0.7941, 0.9731, 0.6143], ["Al", 0.7892, 0.4475, 0.6669], ["O", 0.4166, 0.3421, 0.8524], ["Al", 0.8961, 0.8445, 0.5351], ["O", 0.7444, 0.5537, 0.7057], ["O", 0.5278, 0.5896, 0.8838], ["O", 0.2342, 0.6117, 0.7431], ["O", 0.6394, 0.3951, 0.912], ["O", 0.3886, 0.844, 0.965], ["Al", 0.8764, 0.6493, 0.9153], ["Al", 0.1217, 0.002, 0.7051], ["O", 0.5156, 0.5479, 0.6863], ["O", 0.5877, 0.1812, 0.4721], ["O", 0.0661, 0.8184, 0.5356], ["O", 0.4766, 0.0177, 0.5079], ["Al", 0.6587, 0.3641, 0.7839], ["O", 0.563, 0.6855, 0.9516], ["O", 0.5241, 0.9501, 0.9002], ["Hf", 0.8856, 0.5742, 0.7515], ["Hf", 0.6779, 0.2558, 0.5922], ["Hf", 0.1553, 0.4669, 0.7543], ["O", 0.3265, 0.689, 0.8943], ["O", 0.9346, 0.0007, 0.5134], ["O", 0.0465, 0.3268, 0.6314]]}, "definitions": "The barrier for holes is the channel's valence edge less the insulator's, and that for electrons is the insulator's conduction edge less the channel's. By our own rule, the glass's valence edge passes over one filled level for every 20 anions, which in oxides usually puts it 0.2 to 0.7 eV under the highest, and with nitrogen can put it further. Its conduction edge passes over up to as many empty levels that are spread over fewer than ten atoms.", "run_times": ["r²SCAN and HSE06 on the channel's crystal in our DFT code (8 atoms): 46 s on 16 vCPUs (Intel Xeon).", "melt, quench and vibrations of the glass with PET-MAD, 6 runs (110 atoms): 1,183 to 3,055 s each on 4 vCPUs (AMD EPYC, Intel Xeon).", "r²SCAN relaxation of the glass in our DFT code, 6 runs (110 atoms): 103 to 421 s each on 16 vCPUs (AMD EPYC, Intel Xeon).", "levels of the glass in our DFT code, once with HSE06 and twice with dielectric-dependent PBE0, 6 runs (110 atoms): 289 to 497 s each on 16 vCPUs (AMD EPYC).", "melt and quench of the insulator on the channel with PET-MAD, 10 runs (243 atoms): 482 to 1,352 s each on 16 vCPUs (AMD EPYC, Intel Xeon).", "r²SCAN relaxation of the stack in our DFT code, 10 runs (243 atoms): 328 to 723 s each on 16 vCPUs (AMD EPYC, Intel Xeon)."]}